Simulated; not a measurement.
{"formula": "KCe(NH2)4", "space_group": "C2/c", "property": "effective masses", "method": {"name": "r²SCAN without spin–orbit coupling or phonons, as the bare bands' conductivity masses, averaged over each edge's carriers at 300 K", "program": "The DFT code and BoltzTraP2 26.3.1", "known_error": "We have no test on magnets or on bands as narrow as its holes', whose masses depend strongly on the functional, and whose real carriers often hop as small polarons."}, "notes": ["A carrier's mass is the harmonic mean over directions.", "The distance to the next band is the least at one k-point, among the states within 0.1 eV of the edge.", "A density-of-states mass is that of one band with both spins which would hold as many carriers.", "The moments are held in their order, which a real crystal may have lost at 300 K. Another order, even of nearly the same energy, can halve or double a heavy mass.", "Values are capped at 50 mₑ. A heavier mass is only rough, and the interpolation's noise can make it far too light.", "Coordinates of k are in the reciprocal axes of the conventional cell.", "The remaining notes are on the crystal's structure and ground state.", "r²SCAN leaves the 4f electron of trivalent Ce at the Fermi level, which can make an insulator a metal. A partly filled 4f shell has several states in r²SCAN, and a calculation can end in one that is up to 0.1 eV per atom above the lowest.", "Beside the open 4f shell of trivalent Ce, Eu or Yb, the gap in r²SCAN usually opens at the 4f levels, and was 4 to 8 times too narrow in our tests on five oxides.", "r²SCAN can choose the wrong magnetic order, or give one to a crystal that really has none."], "caution": "Some of these results are doubtful; see the notes after them.", "structure": {"cell": {"a": 7.404, "b": 16.956, "c": 6.21, "beta": 121.46}, "sites": [["K", "4e", 0, 0.194, 0.25], ["Ce", "4e", 0, 0.4305, 0.25], ["N", "8f", 0.2207, 0.4515, 0.7197], ["N", "8f", 0.222, 0.3294, 0.2134], ["H", "8f", 0.1281, 0.158, 0.7436], ["H", "8f", 0.1317, 0.0241, 0.1954], ["H", "8f", 0.1569, 0.3029, 0.0409], ["H", "8f", 0.2228, 0.4162, 0.8544]], "relaxed_in": "r²SCAN", "starting_structure": "a guess, made by putting other elements into another crystal's structure, and relaxing or resizing it with learned potentials"}, "values": {"electron_mass_mₑ": 0.56, "electron_masses_by_direction_mₑ": {"along b": 0.53, "at 4° from a": 0.56, "at 4° from the normal to the ab plane": 0.59}, "electron_density_of_states_mass_mₑ": 0.45, "effective_density_of_conduction_states_at_300_K_per_cm3": 7.6e+18, "conduction_bottom_at": "Γ", "distance_to_the_next_conduction_band_of_its_spin_eV": 0.44, "distance_to_the_conduction_bottom_of_the_other_spin_eV": 0.02, "hole_mass_mₑ": "over 50", "hole_masses_by_direction_mₑ": {"along c": 28, "normal to the bc plane": "over 50", "along b": "over 50"}, "hole_density_of_states_mass_mₑ": 18, "effective_density_of_valence_states_at_300_K_per_cm3": 1.9e+21, "valence_top_at": "zone-boundary point k = (0, 1, 0)", "distance_to_the_next_valence_band_of_its_spin_eV": 0.0, "distance_to_the_valence_top_of_the_other_spin_eV": 2.58}, "ground_state": {"method": "r²SCAN", "program": "dft", "energy_above_hull_meV_per_atom": 0, "magnetic_order": "ferromagnetic", "kind_of_order_is_decided_in_this_method": false}, "notes_on_the_results": {"notes": ["The valence band comes within 0.02 eV of its top at Γ too.", "Holes, whose edge lies at the zone-boundary point k = (0, 1, 0): 28.1 mₑ along c, 1100 normal to the bc plane and 3800 along b, with a harmonic mean of 82. Their band comes within 0.02 eV of that edge at Γ, where the gap counts as direct. Their density-of-states mass, that of one band with both spins which would hold as many carriers as all their valleys do, is 17.7 mₑ. At the edge's own wavevector, the next band of its spin lies 0.08 eV lower. Among the states within 0.1 eV of the edge, that vertical distance falls to zero. The other spin's edge lies about 2.58 eV lower.", "The gap of these bands, 0.55 eV, is well under HSE06's, 2.70, so their edges may be other states than the real ones, or have other shapes.", "The conduction band may be cerium's 4f, which r²SCAN misplaces.", "The interpolation failed our checks on a uniform k-mesh of 168 points, so these masses are from one of 504, with any finer points near the band edges.", "The remaining notes are on the crystal's structure and ground state.", "The magnetic order is undecided, since the lowest states are too close to rank with confidence."]}, "run_times": {"this_property": ["r²SCAN single point with band energies, 11 runs (28 atoms, 120 k-points, spin-polarised): from 41 s (bands at 54 k-points) to 2.5 min (bands at 381 k-points) on 16 vCPUs (Intel Xeon), summing to 15 min.", "BoltzTraP2, band interpolation and Boltzmann transport, 2 runs (28 atoms, 4 bands): 7 s (232 irreducible k-points) and 10 s (811 irreducible k-points) on 4 vCPUs (Intel Xeon).", "Together these used 4.0 vCPU-hours."]}}